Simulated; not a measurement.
{"material": "GaN with Zn on 12.5% of the cation sites and Ti on 12.5% of the cation sites, stress-free", "series": ["GaN with 6 X on cation sites and 6 Ti on cation sites, in a cell of 48 formula units, stress-free: the element X changes", "GaN with n Zn on cation sites and n Ti on cation sites, in a cell of 48 formula units, stress-free: the number n changes", "GaN with 6 Zn on cation sites and 6 X on cation sites, in a cell of 48 formula units, stress-free: the element X changes"], "method": "Plane-wave PAW DFT in our DFT code, with static nuclei, in a neutral periodic cell of 48 formula units, Ga36Zn6Ti6N48. Structures were searched with the learned potential PET-MAD, which also proposed the steps, and relaxed on r²SCAN+rVV10's forces at the k-point (¼, ¼, ¼). Values in r²SCAN, PBEsol and LDA are each relaxed again in that functional, on its own lattice, and HSE06's are single points on the r²SCAN+rVV10 structures. Energies, gaps and charges are taken on four k-points that include Γ, after a search for lower electronic states, which also tries spin in the main method, and in the others if the gap is narrow. A gap is between the last filled and the first empty level there, a defect's included. The smooth cutoff is centred at 570 eV, or 510 eV in HSE06. The cell's size and c/a are free, and it keeps its hexagonal or cubic shape. The cations are in one fixed quasi-random arrangement. Coordinations are Hoppe's effective ones, with their weighted bond lengths. The layered structure is the wurtzite's own cell, relaxed with each column's mean buckling held at zero, so it needn't be a minimum. Rock salt and zinc blende have a quasi-random arrangement of their own. Two cells' levels are lined up by the mean electrostatic potential at their N atoms. There is no vibrational, surface or interface energy.", "known_errors": ["The checks against measurements give mean differences, for r²SCAN+rVV10 unless another method is named. Our marks were set beforehand. A value's is in brackets, and changes between compositions or stresses have to be within 50% of their size, with 80% going the right way.", "The lattice constant a, against AlScN and GaScN films: 0.8% off on 13 values (mark 1%); the changes are 31% off; 9 of 9 go the right way. This met our marks.", "The ratio c/a, against AlScN, AlBN, GaScN and ZnMgO films: 0.9% off on 20 values (mark 1.5%); the changes are 33% off; 12 of 12 go the right way. This met our marks.", "The HSE06 gap, against AlScN, AlBN, AlYN and ZnMgO films: 12% off on 13 values (mark 10%); the changes are 39% off; 7 of 8 go the right way. This missed our marks.", "The dopant's share past which rock salt is lower than wurtzite, against where it first appears in films: 33% off on 4 values (mark 25%). This missed our marks. It's 49% against 35 to 40% in AlScN, 37% against 58% in ZnMgO, and 19% against 30% in AlCrN.", "Other dopants weren't checked, nor the effects of vacancies or strain.", "VASP's r²SCAN+rVV10 differs by 1% on 7 energies (of 339 meV per formula unit on average).", "In undoped crystals, on 33 energies (of 350 meV per formula unit on average), the differences from the RPA are 3% for r²SCAN+rVV10, 5% for r²SCAN, 9% for PBEsol, 6% for LDA and 4% for HSE06.", "A doped cell's stress-free phases are searched twice, the second time harder. So a lower form may remain.", "Another quasi-random arrangement of the dopants changed 36 energies between phases by 5% on average, and 27 meV per formula unit at most."], "energy_over_the_wurtzite_phase_meV_per_formula_unit": {"layered hexagonal (held flat)": {"r²SCAN+rVV10": 330.5, "r²SCAN": 338.7, "PBEsol": 311.3, "LDA": 320.9, "HSE06": 335.7, "methods_agree_on_the_sign": "yes"}, "rock salt": {"r²SCAN+rVV10": 633.8, "r²SCAN": 689.4, "PBEsol": 610.0, "LDA": 617.3, "HSE06": 697.4, "methods_agree_on_the_sign": "yes"}, "zinc blende": {"r²SCAN+rVV10": -9.8, "r²SCAN": -9.0, "PBEsol": -11.5, "LDA": -13.6, "HSE06": -4.4, "methods_agree_on_the_sign": "yes"}}, "lowest_of_these": {"r²SCAN+rVV10": "zinc blende", "r²SCAN": "zinc blende", "PBEsol": "zinc blende", "LDA": "zinc blende", "HSE06": "zinc blende"}, "changes": {"from": "GaN, stress-free", "the layered hexagonal (held flat) phase's energy over the wurtzite phase's, in meV per formula unit": {"r²SCAN+rVV10": -159.7, "r²SCAN": -156.7, "PBEsol": -156.8, "LDA": -166.1, "HSE06": -154.0, "methods_agree_on_the_sign": "yes"}, "the rock salt phase's energy over the wurtzite phase's, in meV per formula unit": {"r²SCAN+rVV10": -257.5, "r²SCAN": -257.7, "PBEsol": -250.5, "LDA": -263.3, "HSE06": -257.7, "methods_agree_on_the_sign": "yes"}, "the zinc blende phase's energy over the wurtzite phase's, in meV per formula unit": {"r²SCAN+rVV10": -23.5, "r²SCAN": -23.0, "PBEsol": -23.1, "LDA": -24.4, "HSE06": -23.3, "methods_agree_on_the_sign": "yes"}, "the wurtzite phase's gap, in eV": {"r²SCAN+rVV10": -0.88, "r²SCAN": -0.85, "PBEsol": -0.65, "LDA": -0.95, "HSE06": -0.87, "methods_agree_on_the_sign": "yes"}, "the wurtzite phase's last filled and first empty levels, in eV": {"HSE06": [0.53, -0.33]}}, "phases": {"wurtzite": {"search": "PET-MAD relaxed 51 starts, of which 51 kept this phase, and r²SCAN+rVV10 refined 2.", "r²SCAN+rVV10": {"a_A": 3.204, "c_A": 5.175, "c_over_a": 1.615, "mean_u": 0.3789, "least_and_most_buckling_of_a_column_A": [0.56, 0.68], "volume_per_cation_site_A3": 23.01, "by_element": {"Ga": {"coordination": 3.9, "bond_A": 1.944, "bader_charge_e": 1.66}, "Ti": {"coordination": 3.9, "bond_A": 1.926, "bader_charge_e": 2.04}, "Zn": {"coordination": 3.9, "bond_A": 2.02, "bader_charge_e": 1.12}, "N": {"coordination": 3.9, "bond_A": 1.95, "bader_charge_e": -1.64}}}, "r²SCAN": {"a_A": 3.211, "c_A": 5.187}, "PBEsol": {"a_A": 3.207, "c_A": 5.181}, "LDA": {"a_A": 3.177, "c_A": 5.135}, "gap_eV": {"r²SCAN+rVV10": 1.49, "r²SCAN": 1.51, "PBEsol": 1.24, "LDA": 1.18, "HSE06": 2.39}}, "layered hexagonal (held flat)": {"r²SCAN+rVV10": {"a_A": 3.331, "c_A": 4.647, "c_over_a": 1.395, "mean_u": 0.5, "least_and_most_buckling_of_a_column_A": [0.0, 0.0], "volume_per_cation_site_A3": 22.33, "by_element": {"Ga": {"coordination": 3.6, "bond_A": 1.95, "bader_charge_e": 1.7}, "Ti": {"coordination": 4.1, "bond_A": 1.966, "bader_charge_e": 2.06}, "Zn": {"coordination": 3.7, "bond_A": 2.02, "bader_charge_e": 1.15}, "N": {"coordination": 3.7, "bond_A": 1.959, "bader_charge_e": -1.68}}}, "r²SCAN": {"a_A": 3.332, "c_A": 4.684}, "PBEsol": {"a_A": 3.333, "c_A": 4.663}, "LDA": {"a_A": 3.304, "c_A": 4.612}, "gap_eV": {"r²SCAN+rVV10": 1.37, "r²SCAN": 1.42, "PBEsol": 1.13, "LDA": 1.06, "HSE06": 2.39}, "last_filled_and_first_empty_levels'_shifts_from_the_wurtzite_phase_eV": {"HSE06": [0.35, 0.35]}}, "rock salt": {"search": "PET-MAD relaxed 51 starts, of which 51 kept this phase, and r²SCAN+rVV10 refined 2.", "r²SCAN+rVV10": {"a_A": 4.232, "volume_per_cation_site_A3": 18.95, "by_element": {"Ga": {"coordination": 5.9, "bond_A": 2.105, "bader_charge_e": 1.75}, "Ti": {"coordination": 5.6, "bond_A": 2.071, "bader_charge_e": 2.1}, "Zn": {"coordination": 5.9, "bond_A": 2.18, "bader_charge_e": 1.21}, "N": {"coordination": 5.9, "bond_A": 2.109, "bader_charge_e": -1.73}}}, "r²SCAN": {"a_A": 4.242}, "PBEsol": {"a_A": 4.239}, "LDA": {"a_A": 4.2}, "gap_eV": {"r²SCAN+rVV10": 1.41, "r²SCAN": 1.44, "PBEsol": 0.95, "LDA": 0.96, "HSE06": 2.31}, "last_filled_and_first_empty_levels'_shifts_from_the_wurtzite_phase_eV": {"HSE06": [0.04, -0.05]}}, "zinc blende": {"search": "PET-MAD relaxed 51 starts, of which 51 kept this phase, and r²SCAN+rVV10 refined 2.", "r²SCAN+rVV10": {"a_A": 4.512, "volume_per_cation_site_A3": 22.97, "by_element": {"Ga": {"coordination": 4.0, "bond_A": 1.945, "bader_charge_e": 1.65}, "Ti": {"coordination": 4.0, "bond_A": 1.921, "bader_charge_e": 2.03}, "Zn": {"coordination": 4.0, "bond_A": 2.02, "bader_charge_e": 1.11}, "N": {"coordination": 3.9, "bond_A": 1.95, "bader_charge_e": -1.63}}}, "r²SCAN": {"a_A": 4.522}, "PBEsol": {"a_A": 4.517}, "LDA": {"a_A": 4.475}, "gap_eV": {"r²SCAN+rVV10": 2.06, "r²SCAN": 2.07, "PBEsol": 1.68, "LDA": 1.77, "HSE06": 2.95}, "last_filled_and_first_empty_levels'_shifts_from_the_wurtzite_phase_eV": {"HSE06": [-0.27, 0.29]}}}, "r²SCAN+rVV10_structure_of_the_wurtzite_phase": {"cell_A": [[9.613, 0.0, 0.0], [0.0, 11.101, 0.0], [0.0, 0.0, 10.35]], "fractional_positions": {"Ga": "0.9978 0.9998 0.9990; 0.1666 0.2491 0.9993; 0.0025 0.1646 0.2520; 0.1655 0.4122 0.2526; 0.0014 0.9991 0.5026; 0.1686 0.2454 0.5050; 0.0016 0.1665 0.7496; 0.1655 0.4138 0.7483; 0.0001 0.4987 0.9968; 0.9986 0.6676 0.2540; 0.1673 0.9231 0.2540; 0.9997 0.5007 0.5046; 0.1624 0.7552 0.5044; 0.9985 0.6672 0.7472; 0.1689 0.9180 0.7477; 0.3322 0.1648 0.2518; 0.4990 0.4118 0.2524; 0.4993 0.2450 0.5062; 0.3313 0.4986 0.9981; 0.5023 0.7532 0.9921; 0.4999 0.9253 0.2537; 0.5020 0.7563 0.5031; 0.4982 0.9166 0.7507; 0.8337 0.2478 0.9964; 0.6656 0.1633 0.2522; 0.6660 0.9991 0.5020; 0.8338 0.2450 0.5032; 0.6651 0.1655 0.7475; 0.8322 0.4152 0.7492; 0.6667 0.4998 0.9939; 0.8320 0.7542 0.9959; 0.8325 0.9223 0.2528; 0.6679 0.4990 0.5046; 0.8355 0.7533 0.5026; 0.6672 0.6671 0.7478; 0.8335 0.9185 0.7511", "Ti": "0.1656 0.7517 0.9943; 0.4992 0.2494 0.9947; 0.3326 0.6680 0.2445; 0.3328 0.4995 0.5004; 0.8346 0.4145 0.2489; 0.6682 0.6684 0.2486", "Zn": "0.3380 0.9992 0.9983; 0.3334 0.0012 0.5041; 0.3350 0.1634 0.7492; 0.5008 0.4145 0.7473; 0.3341 0.6691 0.7469; 0.6651 0.9983 0.9987", "N": "0.9994 0.0007 0.1882; 0.1649 0.2506 0.1891; 0.0002 0.1662 0.4388; 0.1652 0.4180 0.4401; 0.9998 0.0012 0.6899; 0.1606 0.2521 0.6890; 0.0003 0.1667 0.9399; 0.1655 0.4175 0.9395; 0.9991 0.4997 0.1902; 0.1648 0.7495 0.1876; 0.9988 0.6649 0.4395; 0.1594 0.9136 0.4370; 0.9985 0.5001 0.6908; 0.1595 0.7512 0.6892; 0.9985 0.6651 0.9407; 0.1598 0.9109 0.9399; 0.3325 0.9999 0.1944; 0.5015 0.2499 0.1875; 0.3334 0.1749 0.4361; 0.5021 0.4182 0.4395; 0.3331 0.9931 0.6943; 0.5062 0.2474 0.6876; 0.3350 0.1748 0.9481; 0.4985 0.4193 0.9486; 0.3323 0.5000 0.1942; 0.5011 0.7486 0.1910; 0.3324 0.6683 0.4317; 0.5066 0.9142 0.4372; 0.3258 0.4976 0.6775; 0.5068 0.7494 0.6860; 0.3317 0.6663 0.9517; 0.5014 0.9106 0.9355; 0.6678 0.0007 0.1940; 0.8340 0.2516 0.1900; 0.6678 0.1671 0.4388; 0.8348 0.4150 0.4342; 0.6686 0.9994 0.6889; 0.8344 0.2500 0.6897; 0.6671 0.1733 0.9371; 0.8339 0.4164 0.9410; 0.6680 0.5002 0.1913; 0.8329 0.7504 0.1899; 0.6695 0.6652 0.4323; 0.8344 0.9168 0.4402; 0.6741 0.5034 0.6879; 0.8335 0.7509 0.6891; 0.6685 0.6651 0.9407; 0.8389 0.9148 0.9372"}}, "run_times": ["one phase's search with PET-MAD, and its r²SCAN+rVV10 relaxations in our DFT code, 6 runs (96 atoms): 117 to 183 s each on 8 vCPUs (AMD EPYC).", "one route's r²SCAN+rVV10 relaxations and elastic bands in our DFT code, with starts and steps from PET-MAD (96 atoms): 795 s on 8 vCPUs (AMD EPYC).", "r²SCAN+rVV10 single points in our DFT code, with a search for lower electronic states and Bader charges (96 atoms): 733 s on 16 vCPUs (AMD EPYC).", "the phases, bands and saddle relaxed again in r²SCAN, in our DFT code, with steps from PET-MAD (96 atoms): 708 s on 8 vCPUs (AMD EPYC).", "r²SCAN single points in our DFT code, with a search for lower electronic states (96 atoms): 226 s on 16 vCPUs (AMD EPYC).", "the phases, bands and saddle relaxed again in PBEsol, in our DFT code, with steps from PET-MAD (96 atoms): 497 s on 8 vCPUs (AMD EPYC).", "PBEsol single points in our DFT code, with a search for lower electronic states (96 atoms): 72 s on 16 vCPUs (AMD EPYC).", "the phases, bands and saddle relaxed again in LDA, in our DFT code, with steps from PET-MAD (96 atoms): 478 s on 8 vCPUs (AMD EPYC).", "LDA single points in our DFT code, with a search for lower electronic states (96 atoms): 51 s on 16 vCPUs (AMD EPYC).", "HSE06 single points in our DFT code, with a search for lower electronic states (96 atoms): 53 s on one H200."]}